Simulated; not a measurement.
{"formula": "NaBaSc(BO3)2", "space_group": "R-3", "property": "electric field gradients and quadrupole couplings", "method": {"name": "r²SCAN", "program": "dft", "known_error": "In our tests on 74 crystals, 83 quadrupole couplings of various elements lay typically 10% from the measured ones, and within 25% four times in five, though small ones can be far off."}, "notes": ["The gradients are for atoms at rest. Vzz is the tensor's principal value of largest size. A coupling is the size of eQVzz/h, for the isotope's tabulated quadrupole moment Q (Stone, IAEA, INDC(NDS)-0833, 2021). A site's number counts its element's sites in the structure's order.", "The remaining notes are on the crystal's structure and ground state.", "The gap in r²SCAN is typically 20 to 30% too narrow, by our tests."], "caution": "Some of these results are doubtful; see the notes after them.", "structure": {"cell": {"a": 5.242, "c": 34.639}, "sites": [["Na", "6c", 0, 0, 0.1235], ["Ba", "6c", 0, 0, 0.3969], ["Sc", "3a", 0, 0, 0], ["Sc", "3b", 0, 0, 0.5], ["B", "6c", 0, 0, 0.204], ["B", "6c", 0, 0, 0.2972], ["O", "18f", 0.0311, 0.5152, 0.37], ["O", "18f", 0.0336, 0.4703, 0.8702]], "relaxed_in": "r²SCAN", "starting_structure": "a calculated one from the Materials Project"}, "values": {"sites": {"Na": {"Vzz_1e21_V_per_m2": 2.18, "asymmetry": 0.0, "isotope": "23Na", "quadrupole_coupling_size_MHz": 5.48, "highest_NQR_line_MHz": 2.74}, "Ba": {"Vzz_1e21_V_per_m2": 9.91, "asymmetry": 0.0, "isotope": "137Ba", "quadrupole_coupling_size_MHz": 56.6, "highest_NQR_line_MHz": 28.3}, "Sc1": {"Vzz_1e21_V_per_m2": -0.51, "asymmetry": 0.0, "isotope": "45Sc", "quadrupole_coupling_size_MHz": 2.71, "highest_NQR_line_MHz": 0.58}, "Sc2": {"Vzz_1e21_V_per_m2": -0.156, "asymmetry": 0.0, "isotope": "45Sc", "quadrupole_coupling_size_MHz": 0.832, "highest_NQR_line_MHz": 0.178}, "B1": {"Vzz_1e21_V_per_m2": 2.69, "asymmetry": 0.0, "Vzz_axis": "along c", "isotope": "11B", "quadrupole_coupling_size_MHz": 2.64, "highest_NQR_line_MHz": 1.32}, "B2": {"Vzz_1e21_V_per_m2": 2.7, "asymmetry": 0.0, "Vzz_axis": "along c", "isotope": "11B", "quadrupole_coupling_size_MHz": 2.65, "highest_NQR_line_MHz": 1.32}, "O1": {"Vzz_1e21_V_per_m2": -5.76, "asymmetry": 0.65, "isotope": "17O", "quadrupole_coupling_size_MHz": 3.56, "highest_NQR_line_MHz": 0.999}, "O2": {"Vzz_1e21_V_per_m2": -6.07, "asymmetry": 0.8, "isotope": "17O", "quadrupole_coupling_size_MHz": 3.75, "highest_NQR_line_MHz": 1.03}}}, "ground_state": {"method": "r²SCAN", "program": "dft", "energy_above_hull_meV_per_atom": 0, "magnetic_order": "none"}, "notes_on_the_results": {"notes": ["By Löwdin's projections, B1's p orbital along the axis of Vzz holds 0.55 electrons, and the two across it 0.65 each on average; B2's p orbital along the axis of Vzz holds 0.55 electrons, and the two across it 0.65 each on average. These counts move charge from anions to cations, so they compare only between sites with like neighbours, and to about 0.03 electron. In our tests an imbalance of under 0.2 electron followed the gradient poorly.", "Where the asymmetry is near 1, Vzz's sign and axis say little."]}, "run_times": {"this_property": ["r²SCAN single point with electric field gradients (22 atoms, 196 k-points): 6 s on 16 vCPUs (AMD EPYC).", "r²SCAN single point (22 atoms, 196 k-points): 8 s on 16 vCPUs (AMD EPYC).", "Together these used 3.7 vCPU-minutes."]}}